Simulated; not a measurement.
{"property": "binding energies and charge levels of a defect pair", "host": "rock-salt MgO", "formula": "MgO", "space_group": "Fm-3m", "defect": "Ga on a site of Mg next to a vacancy of O", "symbol": "Ga_Mg–v_O", "method": "The defects' values and the gaps are calculated by DFT, and not measured. The main ones are the hybrid HSE06's, with PBE0's and r²SCAN's beside them where those were obtained. The program is the DFT code, a plane-wave PAW code, at 420 eV, with one mean-value k-point in each supercell. In every functional the cell is held at r²SCAN's lattice, and the host's sites and the distances between them are r²SCAN's. At each charge r²SCAN relaxed many starts in the small cell (sites, bonds made or broken, spins and random moves), and the best of those in the main cell. HSE06 then relaxed the best few at the charges that might be stable, with further starts where a carrier might settle on one atom. PBE0, whose gap is wider, relaxed HSE06's lowest states again. Charged cells have Kumagai and Oba's correction (Phys. Rev. B 89, 195205), by our own code, with the static permittivity. Band edges are the perfect crystal's in the same functional, a hybrid's from a coarse mesh plus r²SCAN's change to a fine one, and they aren't shifted to the measured gap. As a check of the size, r²SCAN's lowest structures were relaxed again in the large cell. There is no spin–orbit coupling, dispersion term or vibrational energy. Each run's spin is collinear and fixed. Open shells with no net spin were tried only on dangling bonds in a covalent crystal, or where some moments had turned over by themselves. Holes on separate anions were mostly tried only with parallel spins, so their net spin is undecided.", "known_error": "Against 60 measured levels of pairs, most of them in Si and none a deep one in an oxide, this method's HSE06 missed by 0.09 eV on average and by at most 0.42, so close levels or spins may be in the wrong order, and 14 of the 60 came out metastable or at or beyond a band's edge. Against 18 measured binding energies HSE06 missed by 0.21 eV on average and by at most 0.74, nearly always binding too strongly. Other functionals' values weren't checked against measurements. Levels in wide-gap oxides and nitrides are probably less sure, since they move with the share of exact exchange. The large cell moved about 95% of r²SCAN's levels and bindings by 0.09 eV or less, though it tends to move a layered host's further. Searching 61 defects again, with three times the random moves, found a lower state in HSE06 for 5 of them, by 0.2 to 0.5 eV, and at 7 of 183 stable charges.", "definitions": "The two parts are nearest neighbours of their kinds of site, and an interstitial lies beside its partner or on an atom beside it. A binding energy is the separate parts' energy less the pair's, so it's positive where they attract. At a fixed charge the parts share it in the cheapest way that their counted states allow, which may leave a hole (h⁺) or an electron (e⁻) to the crystal. At a given Fermi level each has its own stable charge, and electrons come and go at that level. A neutral defect is the lowest of its neutral state and its charged ones with their carriers given to the crystal, at the band's edge or self-trapped. Each charge has the lowest sites, shape and spin that were found for it, so a level may join states on unlike sites. Levels are thermodynamic. Stable charges, structures and unlabelled values are HSE06's. A level at or just beyond an edge is of a localised state, and may lie inside the real gap, above all where HSE06's is too narrow. Another functional's values are for the same charges, from its own valence band, and may lie outside its own gap. They're left out where no such state was obtained in it, or its lowest isn't counted. A state isn't counted if a carrier has over 30% of its weight spread on the far half of the atoms, so shallow, hydrogen-like levels are missing, and such a donor or acceptor shows as charged across the gap. Nor is one in which the host breaks down at an extreme charge, by joining its anions with more holes than the parts bring or by further atoms leaving their sites, though most that have a milder charge's shape do count, as do most pairs with v_O at +2. Such states weren't searched in full. A state's energy is its cell's less the perfect cell's, with its electrons exchanged at the valence band's top and no reservoir for its atoms. Its nearest atoms are in Å from its middle. An atom's moment is the spin in its share of the cell, which can be a neighbour's dangling bond's. A small v is a vacancy.", "notes_with_values_in_HSE06_unless_they_name_another_method": [], "band_gap_eV": {"HSE06": 6.54, "PBE0": 7.28, "r2SCAN": 5.68}, "binding_energies": {"at_fixed_charge": [{"reaction": "Ga_Mg(+1) + v_O(+2) → Ga_Mg–v_O(+3)", "binding_eV": {"HSE06": -0.74, "PBE0": -0.74, "r2SCAN": -0.74, "r2SCAN_in_the_large_cell": -0.73}}, {"reaction": "Ga_Mg(+1) + v_O(+1) → Ga_Mg–v_O(+2)", "binding_eV": {"HSE06": -0.28, "PBE0": -0.29, "r2SCAN": -0.26, "r2SCAN_in_the_large_cell": -0.26}}, {"reaction": "Ga_Mg(+1) + v_O(0) → Ga_Mg–v_O(+1)", "binding_eV": {"HSE06": 0.79, "PBE0": 0.78, "r2SCAN": 0.9, "r2SCAN_in_the_large_cell": 0.9}}, {"reaction": "Ga_Mg(0) + v_O(0) → Ga_Mg–v_O(0)", "binding_eV": {"HSE06": 1.19, "PBE0": 1.18, "r2SCAN": 1.31, "r2SCAN_in_the_large_cell": 1.31}}, {"reaction": "Ga_Mg(-1) + v_O(0) → Ga_Mg–v_O(-1)", "binding_eV": {"HSE06": 0.78, "PBE0": 0.77, "r2SCAN": 0.87, "r2SCAN_in_the_large_cell": 0.86}}], "by_fermi_level_in_HSE06": [{"fermi_level": "the valence band's top", "reaction": "Ga_Mg(+1) + v_O(+2) → Ga_Mg–v_O(+3)", "binding_eV": {"HSE06": -0.74}}, {"fermi_level": "mid-gap", "reaction": "Ga_Mg(+1) + v_O(+1) + e⁻ → Ga_Mg–v_O(+1)", "binding_eV": {"HSE06": 0.28}}, {"fermi_level": "the conduction band's bottom", "reaction": "Ga_Mg(-1) + v_O(0) → Ga_Mg–v_O(-1)", "binding_eV": {"HSE06": 0.78}}], "between_neutral_defects_in_HSE06": {"binding_eV": {"HSE06": 1.19}, "with_their_carriers_in_the_crystal": []}, "further_apart_in_r2SCAN": {"charge": 3, "about": "Some pairings beyond nearest neighbours, on the nearest pair's kinds of site, each relaxed once at its spin, with no search. A negative energy means that it's bound more strongly.", "pairings": [{"sites_apart_Å": 3.64, "energy_above_the_nearest_pair_eV": {"r2SCAN": -0.11}}, {"sites_apart_Å": 4.7, "energy_above_the_nearest_pair_eV": {"r2SCAN": -0.14}}]}}, "stable_charges_in_HSE06": [3, 2, 1, 0, -1], "charge_transition_levels": [{"transition": "(+3/+2)", "above_valence_band_eV": {"HSE06": 2.11, "PBE0": 2.48, "r2SCAN": 1.27, "r2SCAN_in_the_large_cell": 1.32}, "below_conduction_band_in_HSE06_eV": 4.43}, {"transition": "(+2/+1)", "above_valence_band_eV": {"HSE06": 2.7, "PBE0": 3.08, "r2SCAN": 1.92, "r2SCAN_in_the_large_cell": 1.94}, "below_conduction_band_in_HSE06_eV": 3.84}, {"transition": "(+1/0)", "above_valence_band_eV": {"HSE06": 5.52, "PBE0": 5.9, "r2SCAN": 4.68, "r2SCAN_in_the_large_cell": 4.69}, "below_conduction_band_in_HSE06_eV": 1.02}, {"transition": "(0/-1)", "above_valence_band_eV": {"HSE06": 5.86, "PBE0": 6.24, "r2SCAN": 5.16, "r2SCAN_in_the_large_cell": 5.15}, "below_conduction_band_in_HSE06_eV": 0.68}], "parts_alone": {"Ga_Mg": {"stable_charges_in_HSE06": [1, -1], "charge_transition_levels": [{"transition": "(+1/-1)", "above_valence_band_eV": {"HSE06": 5.68, "PBE0": 6.07, "r2SCAN": 4.91, "r2SCAN_in_the_large_cell": 4.9}, "below_conduction_band_in_HSE06_eV": 0.86}], "levels_of_metastable_charges_between": [{"transition": "(+1/0)", "above_valence_band_eV": {"HSE06": 5.91, "PBE0": 6.3, "r2SCAN": 5.1, "r2SCAN_in_the_large_cell": 5.1}, "below_conduction_band_in_HSE06_eV": 0.63}, {"transition": "(0/-1)", "above_valence_band_eV": {"HSE06": 5.45, "PBE0": 5.83, "r2SCAN": 4.72, "r2SCAN_in_the_large_cell": 4.69}, "below_conduction_band_in_HSE06_eV": 1.09}]}, "v_O": {"stable_charges_in_HSE06": [2, 1, 0], "charge_transition_levels": [{"transition": "(+2/+1)", "above_valence_band_eV": {"HSE06": 2.56, "PBE0": 2.93, "r2SCAN": 1.76, "r2SCAN_in_the_large_cell": 1.79}, "below_conduction_band_in_HSE06_eV": 3.98}, {"transition": "(+1/0)", "above_valence_band_eV": {"HSE06": 3.78, "PBE0": 4.15, "r2SCAN": 3.08, "r2SCAN_in_the_large_cell": 3.1}, "below_conduction_band_in_HSE06_eV": 2.76}]}}, "states": [{"method": "HSE06", "charge": 3, "stable_for_fermi_levels_eV": [0.0, 2.11], "net_spin_μB": 0, "structure": "One Ga lies on a 6-fold site of Mg, with 5 O at 1.88 to 1.97 Å. A 6-fold site of O is empty, 2.33 Å from the Ga.", "energy_eV": {"HSE06": -1294.217}, "of_which_Kumagai_Oba_correction_eV": 1.548, "nearest_atoms": ["Ga 0.00 0.00 1.17", "O 0.00 0.00 3.04", "O -1.95 0.00 0.88", "O 1.95 0.00 0.88", "O 0.00 -1.95 0.88", "O 0.00 1.95 0.88", "Mg 2.29 0.00 -1.18", "Mg -2.29 0.00 -1.19", "Mg 0.00 2.30 -1.19", "Mg 0.00 -2.30 -1.19", "Mg 0.00 0.00 -3.48", "Mg 2.14 0.00 3.09", "Mg -2.14 0.00 3.10", "Mg 0.00 2.15 3.10", "Mg 0.00 -2.15 3.10", "O 2.04 -2.05 -1.16", "O -2.04 -2.05 -1.16", "O 2.04 2.05 -1.16", "O -2.04 2.05 -1.16", "O 2.05 0.00 -3.22", "O -2.05 0.00 -3.22", "O 0.00 -2.05 -3.22", "O 0.00 2.05 -3.22"]}, {"method": "HSE06", "charge": 2, "stable_for_fermi_levels_eV": [2.11, 2.7], "net_spin_μB": 1, "structure": "One Ga lies on a 6-fold site of Mg, with 5 O at 1.95 to 2.02 Å. A 6-fold site of O is empty, 2.18 Å from the Ga. Its largest moments, in μB, are 0.19 on Ga, 0.10 on Mg, 0.10 on Mg, 0.10 on Mg and 0.10 on Mg.", "energy_eV": {"HSE06": -1292.107}, "of_which_Kumagai_Oba_correction_eV": 0.676, "nearest_atoms": ["Ga -1.09 0.00 0.00", "O -3.04 0.00 0.00", "O -0.99 0.00 2.01", "O -0.99 -2.01 0.00", "O -0.99 0.00 -2.01", "O -0.99 2.01 0.00", "Mg 1.10 0.00 -2.22", "Mg 1.10 0.00 2.22", "Mg 1.10 -2.22 0.00", "Mg 1.10 2.22 0.00", "Mg 3.34 0.00 0.00", "O 1.08 2.07 -2.07", "O 1.08 -2.07 -2.07", "O 3.16 0.00 2.07", "O 3.16 0.00 -2.07", "O 1.08 -2.07 2.07", "O 1.08 2.07 2.07", "O 3.17 -2.07 0.00", "O 3.17 2.07 0.00"]}, {"method": "HSE06", "charge": 1, "stable_for_fermi_levels_eV": [2.7, 5.52], "net_spin_μB": 0, "structure": "One Ga lies on a 6-fold site of Mg, with 5 O at 2.11 to 2.18 Å. A 6-fold site of O is empty, 1.89 Å from the Ga.", "energy_eV": {"HSE06": -1289.405}, "of_which_Kumagai_Oba_correction_eV": 0.164, "nearest_atoms": ["Ga 0.00 0.00 0.94", "O -2.10 0.00 1.16", "O 2.10 0.00 1.16", "O 0.00 -2.11 1.16", "O 0.00 2.11 1.16", "Mg 2.18 0.00 -0.94", "Mg -2.18 0.00 -0.94", "Mg 0.00 2.18 -0.94", "Mg 0.00 -2.18 -0.94", "O 0.00 0.00 3.13", "Mg 0.00 0.00 -3.15", "O 2.07 0.00 -3.02", "O -2.07 0.00 -3.02", "O 0.00 2.07 -3.02", "O 0.00 -2.07 -3.02"]}, {"method": "HSE06", "charge": 0, "stable_for_fermi_levels_eV": [5.52, 5.86], "net_spin_μB": 1, "structure": "One Ga lies on a 6-fold site of Mg, with 5 O at 2.23 to 2.34 Å and 4 Mg at 2.86 Å. A 6-fold site of O is empty, 1.88 Å from the Ga. Its largest moments, in μB, are 0.23 on Ga and 0.18 on Mg.", "energy_eV": {"HSE06": -1283.887}, "of_which_Kumagai_Oba_correction_eV": 0, "nearest_atoms": ["Ga 0.00 0.00 -0.94", "Mg 0.00 0.00 3.09", "Mg 2.16 0.00 0.94", "Mg -2.16 0.00 0.93", "Mg 0.00 -2.16 0.94", "Mg 0.00 2.16 0.94", "O 2.22 0.00 -1.18", "O -2.22 0.00 -1.18", "O 0.00 2.22 -1.18", "O 0.00 -2.22 -1.18", "O 0.00 0.00 -3.28"]}, {"method": "HSE06", "charge": -1, "stable_for_fermi_levels_eV": [5.86, 6.54], "net_spin_μB": 0, "structure": "One Ga lies on a 6-fold site of Mg, with 5 O at 2.31 to 2.48 Å and 7 Mg at 2.87 to 2.98 Å. A 6-fold site of O is empty, 1.92 Å from the Ga.", "energy_eV": {"HSE06": -1278.029}, "of_which_Kumagai_Oba_correction_eV": 0.181, "nearest_atoms": ["Ga 0.00 0.00 -0.96", "Mg 0.00 0.00 3.05", "Mg 2.14 0.00 0.96", "Mg -2.14 0.00 0.96", "Mg 0.00 -2.14 0.96", "Mg 0.00 2.14 0.96", "O 0.00 2.30 -1.13", "O -2.30 0.00 -1.14", "O 2.30 0.00 -1.13", "O 0.00 -2.31 -1.14", "O 0.00 0.00 -3.44"], "next_state_found": {"method": "HSE06", "higher_by_eV": {"HSE06": 0.82}, "net_spin_μB": 2, "structure": "One Ga lies 0.64 Å from a 6-fold site of Mg, with 5 O at 2.35 to 2.86 Å and 7 Mg at 2.64 to 3.03 Å. A 6-fold site of O is empty, 1.46 Å from the Ga. Its largest moments, in μB, are 0.58 on Ga, 0.16 on Mg, 0.14 on Mg, 0.14 on Mg, 0.11 on Mg and 0.11 on Mg."}}, {"method": "HSE06", "charge": -2, "stable_for_fermi_levels_eV": null, "net_spin_μB": 3, "structure": "One Ga lies 0.95 Å from a 6-fold site of O, with 8 Mg at 2.46 to 3.09 Å and 4 O at 2.64 Å. A 6-fold site of Mg is empty, 1.15 Å from the Ga. Its largest moments, in μB, are 1.11 on Ga, 0.18 on Mg, 0.18 on Mg, 0.18 on Mg, 0.18 on Mg and 0.11 on O.", "energy_eV": {"HSE06": -1270.946}, "of_which_Kumagai_Oba_correction_eV": 0.732}, {"method": "HSE06", "charge": -3, "stable_for_fermi_levels_eV": null, "net_spin_μB": 2, "structure": "One Ga lies 0.93 Å from a 6-fold site of Mg, with 8 Mg at 2.49 to 3.00 Å and 4 O at 2.62 Å. A 6-fold site of O is empty, 1.17 Å from the Ga. Its largest moments, in μB, are 0.63 on Ga, 0.17 on Mg, 0.17 on Mg, 0.17 on Mg and 0.16 on Mg.", "energy_eV": {"HSE06": -1263.734}, "of_which_Kumagai_Oba_correction_eV": 1.641}], "search": {"charges_tried": [-3, -2, -1, 0, 1, 2, 3], "r2SCAN_relaxations_in_the_small_cell": 295, "r2SCAN_relaxations_in_the_main_cell": 38, "HSE06_relaxations": 10}, "host_crystal": {"lattice": "relaxed in r²SCAN", "primitive_cell_Å": ["2.1022 -2.1022 0.0000", "-2.1022 0.0000 -2.1022", "2.1022 2.1022 0.0000"], "atoms_Å": ["Mg 0.0000 0.0000 0.0000", "O 2.1022 0.0000 0.0000"], "static_permittivity_in_r2SCAN_xx_yy_zz": [9.8, 9.8, 9.8], "supercells": {"small": {"atoms": 78, "nearest_image_Å": 9.9}, "main": {"atoms": 160, "nearest_image_Å": 12.6, "matrix": [[1, 4, 5], [-1, -2, 3], [3, -2, -1]], "k_point": [0.23, -0.23, -0.25]}, "large": {"atoms": 350, "nearest_image_Å": 16}}}, "run_times": ["search of many r²SCAN relaxations, four at a time, in the small cell, 12 runs (77 to 78 atoms): 364 to 1,240 s each on 16 vCPUs (AMD EPYC, Intel Xeon).", "r²SCAN relaxation, in the main cell, 41 runs: 43 to 331 s each on 8 vCPUs (AMD EPYC, Intel Xeon).", "HSE06 band edges, in the primitive cell (2 atoms): 10 s on 32 vCPUs (AMD EPYC).", "r²SCAN band edges, in the primitive cell, 2 runs (2 atoms): 6 to 21 s each on 32 vCPUs (AMD EPYC).", "HSE06 relaxation, in the main cell, 11 runs: 5 to 24 s each on one H100.", "r²SCAN relaxation, in the large cell, 6 runs: 6 to 8 s each on one H100.", "PBE0 relaxation, in the main cell, 6 runs: 5 to 8 s each on one H100.", "PBE0 band edges, in the primitive cell (2 atoms): 7 s on 32 vCPUs (AMD EPYC)."]}